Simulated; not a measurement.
{"formula": "AlN", "crystal": "AlN", "space_group": "P6_3mc", "property": "how much a point defect lowers the lattice thermal conductivity", "of": {"defect": "O between the atoms", "charge": -2, "unpaired_electrons": 0, "masses_amu": {"O": 16.0}, "1e20_per_cm3_as_percent_of_the_atoms": 0.1}, "series": ["Defects between the atoms in AlN, at a charge of −2, as scatterers of heat", "O between the atoms in AlN, at each charge, as a scatterer of heat", "O between the atoms in different crystals, at a charge of −2, as a scatterer of heat"], "method": {"programs": "VASP 6.6.1 for the forces, phono3py 4.13 for three-phonon scattering and the Boltzmann equation, FourPhonon 1.3 for four-phonon scattering, and our own scripts for the sum over the three lowest branches, isotope scattering (by Tamura's formula), relaxations, force constants and T-matrix", "steps": ["The defect's spin and starting structure were taken from a separate search of ours in VASP, among several structures. By that search's energies in r²SCAN, set against HSE06's band edges, this is its stable charge for Fermi levels from 3.35 to 5.6 eV above the valence-band top, in a gap of 5.6 eV.", "It was relaxed in r²SCAN in supercells of 72 and 192 sites, and from r²SCAN's structure in HSE06 and in PBEsol in 72, each at that method's own lattice constants, in a uniform background charge. Since one k-point can distort a defect in the small supercell, r²SCAN relaxed it there with 3 symmetric ones, and the force that one alone then leaves was taken out of the other two methods' relaxations. Its distances and stretching constants are given for the large supercell in r²SCAN, and for the small one in the other two.", "In each of those, force constants were calculated for the guest and its first neighbours, and for any far-moved or spin-bearing atoms and their neighbours, by moves of ±0.02 Å, with symmetry used for equivalent atoms. HSE06 and PBEsol take the change from the small supercell to the large one from r²SCAN. Further out, to about 9 Å, the change in the force constants comes from the defect's strain and the pure crystal's third-order constants.", "Each phonon's rate of scattering is the T-matrix's, which holds to all orders for one defect in an endless crystal (after Mingo and others, 2010). It's averaged over the defect's orientations, multiplied by the concentration, and added to the phonon's other rates. A rate that is given for a frequency is a weighted mean over the phonons within about 12% of it, each scaled to it as the fourth power (or within about 20% and as the square, for the pure crystal's). So near a sharp resonance it can be far from the rate at that very frequency. Mass and bonds interfere, so their separate parts don't add up to the whole. A resonance here is a frequency at which one scattering channel's phase shift rises through an odd multiple of π/2, where that channel scatters as strongly as it can. It may be sharp or very broad, and is counted only if the shift goes on by at least 0.1π before it falls back. The shifts are found with the crystal's spectrum smoothed over about 0.2% of its highest frequency, so a resonance that needs a sharper feature of that spectrum, such as a flat band's edge, isn't counted. In 200 tests on coarser grids of frequencies and wavevectors, 96% gave the same result within 3%. In the others the lowest resonance moved by up to 60%, or was found on only one grid.", "The pure crystal was relaxed in each method, at 0 K and with no thermal expansion. HSE06's was relaxed in r²SCAN with the hybrid's change in the forces and stress added, as found in a supercell of 72 atoms.", "Its harmonic force constants come from moving each atom by ±0.02 Å, in r²SCAN in a supercell of 192 atoms. HSE06's and PBEsol's are those, plus the method's own difference from r²SCAN in 72 atoms. Each supercell has one k-point, away from Γ, and a cutoff of 420 eV. The dipoles' long-range part has VASP's Born charges in PBEsol, and the electronic permittivity in r²SCAN from our DFT code. It's multiplied by 1.01 in HSE06 and 0.92 in PBEsol, as fitted to their distant force constants.", "Its third- and fourth-order constants were fitted to the forces in small, randomly shaken supercells, in r²SCAN and in PBEsol. HSE06 has no fit of its own. It takes r²SCAN's, with the third order multiplied by 0.99, the ratio of the two methods' cubic forces in one shaken supercell.", "The conductivity is the lattice's alone, with three-phonon, four-phonon and natural isotope scattering, and is a mean over directions unless one is named. Relaxation times were summed over a mesh of 10,625 wavevectors, except in the three lowest branches, which our own script summed over 6,000 distinct ones that crowd towards Γ. There the three- and four-phonon rates are interpolated, with the three-phonon ones near Γ calculated on meshes two and four times as fine. For longer waves than were calculated, both are taken to fall as the square of the frequency. What the full solution of the Boltzmann equation adds to the relaxation times' result was taken from a mesh of 2,025 wavevectors, and the tunnelling between branches was added."], "known_error": "This method missed our pass mark against measurements at 300 K. For 11 impurities that give few free carriers, r²SCAN's added thermal resistivity is typically off by a factor of 1.6, either way, where the mark was 1.5. The worst three are off by 2.5 to 3, and the conductivity itself typically by 22%. Of 21 pairs of their samples that differ clearly, 15 are in the right order. A twelfth impurity gave no result. No interstitial is in that check. It's much worse for dopants that give free carriers. For five in Si, 3C-SiC and GaN, the measured added resistivity is typically four times r²SCAN's, and can be far more, probably because the carriers' own scattering is left out. So these values aren't those of a crystal with that many free carriers. The change in the force constants is cut off beyond the nearest atoms, in every method alike. Against r²SCAN's own forces for a frozen sound wave, on ten dopants, that put the bonds' part of the scattering off by about 10% in the middle of the acoustic band, and by a typical factor of 1.5 (2.7 at worst) at the lowest frequencies tested, either way. Against published calculations of 12 defects, r²SCAN's added resistivity is within 40% for nine. For three shallow dopants it's about two to four times smaller than theirs, which we haven't explained."}, "results": {"r²SCAN": {"mean_conductivity_at_300_K_without_free_carriers_W_per_m_K": {"pure": 339, "1e17 per cm³": 338, "1e18 per cm³": 326, "1e19 per cm³": 255, "1e20 per cm³": 114, "1e21 per cm³": 32.9}, "defects_per_cm3_that_lower_it_by": {"a tenth": 2.9e+18, "half": 4e+19}, "with_1e20_defects_per_cm3": {"fall_at_300_K_percent": 67, "added_thermal_resistivity_at_300_K_m_K_per_kW": 5.9, "conductivity_at_300_K_with_part_of_the_scattering_W_per_m_K": {"the change of the bonds alone, as if the guest had no mass": 119}, "other_conductivities_W_per_m_K": {"across c, at 300 K": {"pure": 347, "with_defects": 113}, "along c, at 300 K": {"pure": 324, "with_defects": 115}, "at 200 K": {"pure": 724, "with_defects": 153}, "at 400 K": {"pure": 219, "with_defects": 92.8}, "at 600 K": {"pure": 129, "with_defects": 69.3}, "with boundaries that limit free paths to 20 nm, at 300 K": {"pure": 36.8, "with_defects": 25.4}, "with boundaries that limit free paths to 100 nm, at 300 K": {"pure": 103, "with_defects": 47.2}, "with boundaries that limit free paths to 1000 nm, at 300 K": {"pure": 227, "with_defects": 72.1}}, "below_which_half_of_the_heat_is_carried_by_relaxation_times_at_300_K": {"frequency_THz": {"pure": 5.4}, "free_path_nm": {"pure": 280}}, "mean_scattering_rates_of_phonons_at_300_K_per_ns": {"2 THz": {"by_the_defects": 2.4, "by_their_bonds_alone": 2.2, "in_the_pure_crystal": 3.2}, "3 THz": {"by_the_defects": 17, "by_their_bonds_alone": 15, "in_the_pure_crystal": 7.0}, "4 THz": {"by_the_defects": 110, "by_their_bonds_alone": 76, "in_the_pure_crystal": 13}, "6 THz": {"by_the_defects": 190, "by_their_bonds_alone": 170, "in_the_pure_crystal": 32}, "8 THz": {"by_the_defects": 150, "by_their_bonds_alone": 140, "in_the_pure_crystal": 63}, "12 THz": {"by_the_defects": 150, "by_their_bonds_alone": 130, "in_the_pure_crystal": 150}}}, "lowest_resonance": {"frequency_THz": 4.9}, "the_guest's_neighbours": [{"to": "3 Al", "distance_Å": 1.79, "stretching_constant_eV_per_Å2": 11.0}, {"to": "3 N", "distance_Å": 2.33, "stretching_constant_eV_per_Å2": 9.1}, {"to": "3 N", "distance_Å": 2.41, "stretching_constant_eV_per_Å2": 7.3}, {"to": "3 Al", "distance_Å": 2.44, "stretching_constant_eV_per_Å2": -3.2}], "principal_stiffnesses_against_moving_that_atom_alone_eV_per_Å2": {"O": [15.8, 27.0, 27.0]}}, "HSE06": {"mean_conductivity_at_300_K_without_free_carriers_W_per_m_K": {"pure": 334, "1e17 per cm³": 333, "1e18 per cm³": 321, "1e19 per cm³": 252, "1e20 per cm³": 113, "1e21 per cm³": 32.9}, "defects_per_cm3_that_lower_it_by": {"a tenth": 2.9e+18, "half": 4.1e+19}, "with_1e20_defects_per_cm3": {"fall_at_300_K_percent": 66, "added_thermal_resistivity_at_300_K_m_K_per_kW": 5.8, "conductivity_at_300_K_with_part_of_the_scattering_W_per_m_K": {"the change of the bonds alone, as if the guest had no mass": 119}, "other_conductivities_W_per_m_K": {"across c, at 300 K": {"pure": 342, "with_defects": 112}, "along c, at 300 K": {"pure": 320, "with_defects": 115}, "at 200 K": {"pure": 712, "with_defects": 152}, "at 400 K": {"pure": 216, "with_defects": 92.7}, "at 600 K": {"pure": 127, "with_defects": 69.1}, "with boundaries that limit free paths to 20 nm, at 300 K": {"pure": 36.8, "with_defects": 25.5}, "with boundaries that limit free paths to 100 nm, at 300 K": {"pure": 102, "with_defects": 47.3}, "with boundaries that limit free paths to 1000 nm, at 300 K": {"pure": 224, "with_defects": 72.2}}, "below_which_half_of_the_heat_is_carried_by_relaxation_times_at_300_K": {"frequency_THz": {"pure": 5.3}, "free_path_nm": {"pure": 280}}, "mean_scattering_rates_of_phonons_at_300_K_per_ns": {"2 THz": {"by_the_defects": 2.4, "by_their_bonds_alone": 2.3, "in_the_pure_crystal": 3.3}, "3 THz": {"by_the_defects": 18, "by_their_bonds_alone": 15, "in_the_pure_crystal": 7.1}, "4 THz": {"by_the_defects": 110, "by_their_bonds_alone": 76, "in_the_pure_crystal": 14}, "6 THz": {"by_the_defects": 190, "by_their_bonds_alone": 170, "in_the_pure_crystal": 32}, "8 THz": {"by_the_defects": 150, "by_their_bonds_alone": 140, "in_the_pure_crystal": 65}, "12 THz": {"by_the_defects": 140, "by_their_bonds_alone": 130, "in_the_pure_crystal": 150}}}, "lowest_resonance": {"frequency_THz": 4.9}, "the_guest's_neighbours": [{"to": "3 Al", "distance_Å": 1.79, "stretching_constant_eV_per_Å2": 10.9}, {"to": "3 N", "distance_Å": 2.33, "stretching_constant_eV_per_Å2": 9.1}, {"to": "3 N", "distance_Å": 2.4, "stretching_constant_eV_per_Å2": 7.5}, {"to": "3 Al", "distance_Å": 2.46, "stretching_constant_eV_per_Å2": -3.1}], "principal_stiffnesses_against_moving_that_atom_alone_eV_per_Å2": {"O": [15.6, 26.3, 26.3]}}, "PBEsol": {"mean_conductivity_at_300_K_without_free_carriers_W_per_m_K": {"pure": 308, "1e17 per cm³": 307, "1e18 per cm³": 294, "1e19 per cm³": 225, "1e20 per cm³": 97.2, "1e21 per cm³": 27.1}, "defects_per_cm3_that_lower_it_by": {"a tenth": 2.5e+18, "half": 3.6e+19}, "with_1e20_defects_per_cm3": {"fall_at_300_K_percent": 68, "added_thermal_resistivity_at_300_K_m_K_per_kW": 7.0, "conductivity_at_300_K_with_part_of_the_scattering_W_per_m_K": {"the change of the bonds alone, as if the guest had no mass": 101}, "other_conductivities_W_per_m_K": {"across c, at 300 K": {"pure": 314, "with_defects": 95.2}, "along c, at 300 K": {"pure": 297, "with_defects": 101}, "at 200 K": {"pure": 644, "with_defects": 125}, "at 400 K": {"pure": 201, "with_defects": 80.9}, "at 600 K": {"pure": 118, "with_defects": 61.3}, "with boundaries that limit free paths to 20 nm, at 300 K": {"pure": 35.5, "with_defects": 24.6}, "with boundaries that limit free paths to 100 nm, at 300 K": {"pure": 97.6, "with_defects": 44.8}, "with boundaries that limit free paths to 1000 nm, at 300 K": {"pure": 211, "with_defects": 65.6}}, "below_which_half_of_the_heat_is_carried_by_relaxation_times_at_300_K": {"frequency_THz": {"pure": 5.2}, "free_path_nm": {"pure": 260}}, "mean_scattering_rates_of_phonons_at_300_K_per_ns": {"2 THz": {"by_the_defects": 4.2, "by_their_bonds_alone": 3.9, "in_the_pure_crystal": 3.7}, "3 THz": {"by_the_defects": 38, "by_their_bonds_alone": 31, "in_the_pure_crystal": 7.8}, "4 THz": {"by_the_defects": 250, "by_their_bonds_alone": 180, "in_the_pure_crystal": 15}, "6 THz": {"by_the_defects": 150, "by_their_bonds_alone": 140, "in_the_pure_crystal": 36}, "8 THz": {"by_the_defects": 150, "by_their_bonds_alone": 150, "in_the_pure_crystal": 70}, "12 THz": {"by_the_defects": 140, "by_their_bonds_alone": 120, "in_the_pure_crystal": 180}}}, "lowest_resonance": {"frequency_THz": 4.3}, "the_guest's_neighbours": [{"to": "3 Al", "distance_Å": 1.81, "stretching_constant_eV_per_Å2": 9.6}, {"to": "3 N", "distance_Å": 2.33, "stretching_constant_eV_per_Å2": 8.6}, {"to": "3 N", "distance_Å": 2.41, "stretching_constant_eV_per_Å2": 6.6}, {"to": "3 Al", "distance_Å": 2.43, "stretching_constant_eV_per_Å2": -2.9}], "principal_stiffnesses_against_moving_that_atom_alone_eV_per_Å2": {"O": [14.2, 23.4, 23.4]}}}, "agreement": "At 300 K, 1e20 of these defects per cm³ lower the mean conductivity by 67% in r²SCAN, 66% in HSE06 and 68% in PBEsol. So the methods roughly agree on the added resistivity, whose largest value is 1.21 times the smallest. The lowest resonance is at 4.9 THz in r²SCAN, 4.9 THz in HSE06 and 4.3 THz in PBEsol.", "structure": {"host": {"cell_in_Å": {"r²SCAN": {"a": 3.105, "c": 4.976}, "HSE06": {"a": 3.104, "c": 4.975}, "PBEsol": {"a": 3.113, "c": 4.982}}, "sites_in_r²SCAN": [["Al", "2b", 0.3333, 0.6667, 0.0017], ["N", "2b", 0.3333, 0.6667, 0.3833]], "starting_structure": "a measured one from the Crystallography Open Database"}, "the_guest's_place_in_r²SCAN_as_fractions_of_the_cell": [0.999, 0.0, 0.152], "nearby_atoms_in_r²SCAN_in_Å_from_the_guest_with_x_along_a_and_y_in_the_plane_of_a_and_b": [["O", 0.0, 0.0, 0.0], ["Al", -1.43, -0.82, -0.69], ["Al", 0.0, 1.65, -0.69], ["Al", 1.43, -0.82, -0.69], ["N", -1.68, -0.97, 1.3], ["N", 1.68, -0.97, 1.3], ["N", 0.0, 1.94, 1.3], ["N", -1.67, 0.96, -1.45], ["N", 0.0, -1.92, -1.45], ["N", 1.67, 0.96, -1.45], ["Al", -1.51, 0.87, 1.71], ["Al", 0.0, -1.74, 1.71], ["Al", 1.51, 0.87, 1.71]]}, "notes": {"on all the methods": ["These values are for this defect alone, spread at random, with no clusters or precipitates. The higher concentrations may be far more than the crystal can dissolve.", "A charged defect comes with free carriers or with other defects that balance its charge, and their own scattering is left out, as is any heat that carriers conduct. For a shallow dopant, the free carriers can scatter more than the dopant does.", "The charge's pull on the ions is included only within the supercell. In 16 tests in r²SCAN, carrying it on to 11 Å by Coulomb's law typically raised the added resistivity by about 10% (from −4 to +21%), so it's probably a little low here, unless other charges screen that pull. The rates at the lowest frequencies typically rose by half, and at most nearly threefold, while some others fell. In 56 more tests it moved the lowest resonance by over 10% in about a tenth, and at most by a factor of two.", "Spin–orbit coupling is left out.", "In r²SCAN, the added resistivity at 1e20 per cm³ changes by 2.1% without the finest mesh of wavevectors, by relaxation times.", "The pure crystal's own force constants and scattering rates were calculated once beforehand, in 203 core-hours, which the runs below leave out.", "VASP prints its BRMIX warning once in a charged cell's first, rough run, since that starts from neutral atoms' density. That one is harmless."]}, "run_times": ["r²SCAN relaxation in VASP, 2 runs (73 to 193 atoms): 673 to 877 s each on 32 vCPUs (AMD EPYC, Intel Xeon).", "r²SCAN relaxation in VASP (73 atoms): 82 s on 16 vCPUs (AMD EPYC).", "r²SCAN force constants in VASP (73 atoms): 1,051 s on 16 vCPUs (AMD EPYC).", "the change in the force constants, and the supercell's stability, 4 runs: 1 to 3 s each on 4 vCPUs (AMD EPYC, Intel Xeon).", "r²SCAN force constants in VASP, 3 runs (193 atoms): 1,296 to 1,961 s each on 32 vCPUs (Intel Xeon).", "the T-matrix, and the Boltzmann equation in phono3py, 3 runs: 196 to 212 s each on 16 vCPUs (AMD EPYC, Intel Xeon).", "the scattering's phase shifts, for any resonances, 3 runs: 61 to 76 s each on 16 vCPUs (AMD EPYC, Intel Xeon).", "HSE06 relaxation in VASP (73 atoms): 347 s on 16 vCPUs (Intel Xeon).", "HSE06 force constants in VASP (73 atoms): 2,116 s on 16 vCPUs (AMD EPYC).", "PBEsol relaxation in VASP (73 atoms): 135 s on 16 vCPUs (AMD EPYC).", "PBEsol force constants in VASP (73 atoms): 636 s on 16 vCPUs (AMD EPYC)."]}